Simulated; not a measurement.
{"formula": "GeO2", "space_group": "P3_121", "property": "relaxed structure and ground state", "method": {"name": "PBEsol", "program": "VASP 6.6.1", "in_general": "The crystal is relaxed with density functional theory in VASP, a plane-wave PAW code, using PBEsol, a GGA functional, with spin. DFT starts from a learned potential's guess (PET-MAD or PET-OMat) where that lies near the starting structure, and from the starting structure too where the guess goes far. A few collinear magnetic orders are tried wherever a moment survives, and the relaxation keeps the starting symmetry unless such an order lowers it. All this is at 0 K, for perfectly ordered crystals, without zero-point energy, spin–orbit coupling, a Hubbard U or long-range dispersion forces. VASP gives the energies, forces and stresses, and our own optimiser moves the atoms and the cell, with the stress corrected for the finite cutoff."}, "values": {"volume_Å3_per_atom": 13.61, "density_g_per_cm3": 4.25, "formation_energy_eV_per_atom": -1.674, "band_gap_eV": 3.39, "least_direct_gap_eV": 3.44, "magnetic_order": "none"}, "structure": {"cell": {"a": 4.987, "c": 5.688}, "sites": [["Ge", "3a", 0.4512, 0, "1/3"], ["O", "6c", 0.0896, 0.6952, 0.421]], "relaxed_in": "PBEsol", "starting_structure": "a measured one from the Crystallography Open Database", "before_relaxation": {"space_group": "P3_121", "cell": {"a": 4.989, "c": 5.653}, "sites": [["Ge", "3a", 0.4512, 0, "1/3"], ["O", "6c", 0.0952, 0.6978, 0.4238]]}}, "measured": ["Measured at 298 K: a = 4.989 Å and c = 5.653 Å (Lignie et al., Journal of Applied Crystallography, 2012; COD 2300365). The relaxed volume is 0.5% larger. In the measured cell, the relaxed fractional coordinates put every atom within 0.03 Å of its measured place."], "notes_on_the_results": {"notes": ["Relaxed GeO₂: space group P3_121, 9 atoms in the primitive cell, 13.61 Å³ per atom, 4.25 g/cm³", "Neighbours: Ge has 4 O (2 at 1.75 and 2 at 1.76 Å) [GeO₄ tetrahedron, angles 106 to 113°]. O has 2 Ge at 1.75 and 1.76 Å (128° apart). The shortest Ge–Ge distance is 3.16 Å.", "Formation energy: −1.674 eV per atom, from Ge (space group Fd-3m) and O₂ molecules.", "Magnetism: no moments survive from a start with parallel spins.", "Band gap (PBEsol): 3.39 eV, indirect, from K to Γ. The least direct gap is 3.44 eV, at Γ."]}, "run_times": {"this_calculation": ["VASP, PBEsol single point, 2 runs (9 atoms): 22 s (180 k-points) and 27 s (4×4×4 k-mesh, spin-polarised, light settings) on 16 vCPUs (AMD EPYC).", "The learned potential PET-OMat, finite-difference Hessian to precondition DFT's relaxation (9 atoms): 10 s on 4 vCPUs (AMD EPYC).", "VASP, PBEsol relaxation (9 atoms, 4×4×4 k-mesh, 3 steps): 41 s on 16 vCPUs (AMD EPYC).", "VASP, PBEsol single point with band energies, 2 runs (9 atoms, 100 k-points): 23 s (bands at 23 k-points) and 47 s (bands at 98 k-points) on 16 vCPUs.", "Together these used 43 vCPU-minutes."]}}